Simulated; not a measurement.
{"formula": "HgNi2S3", "space_group": "P-3m1", "property": "electric field gradients and quadrupole couplings", "method": {"name": "r²SCAN", "program": "our DFT code", "known_error": "These runs use's own PAW data, which differ from the ground state's."}, "notes": ["The gradients are for atoms at rest. Vzz is the tensor's principal value of largest size. A coupling is the size of eQVzz/h, for the isotope's tabulated quadrupole moment Q (Stone, IAEA, INDC(NDS)-0833, 2021). A site's number counts its element's sites in the structure's order.", "Spin–orbit coupling is left out, which can move the gradients at and beside Hg. In our tests it moved some heavy elements' by next to nothing, and Bi's in Bi₂Se₃ by over half.", "We haven't compared a gradient at Hg with measurement, so the known error doesn't cover it."], "caution": "Some of these results are doubtful; see the notes after them.", "structure": {"cell": {"a": 6.679, "c": 5.266}, "sites": [["Hg", "2d", "1/3", "2/3", 0.3677], ["Ni", "1a", 0, 0, 0], ["Ni", "3e", 0.5, 0, 0], ["S", "6i", 0.1724, 0.8276, 0.7873]], "relaxed_in": "r²SCAN", "starting_structure": "a calculated one, made by putting other elements into a structure from the Materials Project or the Crystallography Open Database and relaxing it with the learned potential PET-OMat"}, "values": {"sites": {"Hg": {"Vzz_1e21_V_per_m2": -15.2, "asymmetry": 0.0, "Vzz_axis": "along c", "isotope": "201Hg", "quadrupole_coupling_size_MHz": 142, "highest_NQR_line_MHz": 70.9}, "Ni1": {"Vzz_1e21_V_per_m2": -0.16, "asymmetry": 0.0, "isotope": "61Ni", "quadrupole_coupling_size_MHz": 0.615, "highest_NQR_line_MHz": 0.308}, "Ni2": {"Vzz_1e21_V_per_m2": -4.8, "asymmetry": 0.19, "isotope": "61Ni", "quadrupole_coupling_size_MHz": 18.8, "highest_NQR_line_MHz": 9.46}, "S": {"Vzz_1e21_V_per_m2": -3.85, "asymmetry": 0.42, "isotope": "33S", "quadrupole_coupling_size_MHz": 6.46, "highest_NQR_line_MHz": 3.32}}}, "ground_state": {"method": "r²SCAN", "program": "our DFT code", "energy_above_hull_meV_per_atom": 0, "magnetic_order": "none"}, "notes_on_the_results": {"notes": ["The gradient at Ni1 and Ni2 is less sure than the known error says. In our repeats of gradients over 0.3 × 10²¹ V/m² that passed our other checks, our DFT code's and VASP's sizes differed by over a quarter at 17 of 48 sites of Ni, against 4% of the sites of most other elements.", "At Ni1, Ni2 and S, a coarser mesh of k-points may change the gradient by up to a quarter, or by 0.04 × 10²¹ V/m² where it is small."]}, "run_times": {"this_property": ["Our DFT code, r²SCAN single point with electric field gradients (12 atoms, 1,125 k-points): 52 s on 4 vCPUs (Intel Xeon).", "Our DFT code, r²SCAN single point with electric field gradients on a coarser k-mesh as a check (12 atoms, 576 k-points): 40 s on 4 vCPUs (Intel Xeon).", "Together these used 6.1 vCPU-minutes."]}}